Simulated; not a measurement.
{"formula": "Gd4TiO4Se4", "space_group": "C2/m", "property": "band gap", "method": {"name": "HSE06, without phonons or spin–orbit coupling", "program": "dft", "known_error": "In our tests on 150 semiconductors to which it gave 1 to 4 eV, HSE06 missed the measured gap by 0.3 eV on average, and was up to about 1 eV too narrow in ionic ones."}, "notes": ["Whether the gap is direct is judged in the zone of the magnetic cell, which is twice as large as the crystal's primitive cell and folds its bands.", "HSE06 with spin–orbit coupling isn't set up here for magnets.", "The remaining notes are on the crystal's structure and ground state.", "r²SCAN can choose the wrong magnetic order, or give one to a crystal that really has none."], "caution": "The crystal's structure or ground state is in some doubt; see the notes after the results.", "structure": {"cell": {"a": 15.881, "b": 3.761, "c": 9.699, "beta": 117.85}, "sites": [["Gd", "4i", 0.2233, 0, 0.3258], ["Gd", "4i", 0.475, 0, 0.6689], ["Ti", "2a", 0, 0, 0], ["O", "4i", 0.0517, 0, 0.2204], ["O", "4i", 0.3172, 0, 0.5901], ["Se", "4i", 0.116, 0, 0.6322], ["Se", "4i", 0.3793, 0, 0.984]], "relaxed_in": "r²SCAN", "starting_structure": "a measured one from the Crystallography Open Database"}, "values": {"band_gap_eV": 1.31, "gap_type": "indirect", "least_direct_gap_eV": 1.39, "band_gap_with_spin_orbit_eV": null}, "measured": ["Measured: band gap 0.38 eV (polycrystal, transport gap)."], "ground_state": {"method": "r²SCAN", "program": "dft", "energy_above_hull_meV_per_atom": 0, "band_gap_eV": 0.73, "magnetic_order": "antiferromagnetic", "kind_of_order_is_decided_in_this_method": false}, "notes_on_the_results": {"notes": ["The remaining notes are on the crystal's structure and ground state.", "The magnetic order is undecided, since the lowest states are too close to rank with confidence."]}, "run_times": {"this_property": ["HSE06 single point with band energies (26 atoms, 18 k-points, bands at 8 k-points, spin-polarised): 2.1 min on 32 vCPUs (AMD EPYC)."]}}